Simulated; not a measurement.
{"formula": "Ca6Ag5Sn", "space_group": "Immm", "property": "orbital make-up of the electronic states", "method": {"name": "r²SCAN, with Löwdin's projections of the states", "program": "our DFT code", "known_error": "In our tests on 61 crystals, our DFT code and VASP agreed within 0.05 eV on a centre and 1 point on a share nine times in ten, but another choice of orbitals often changes a share by 10 to 60% of itself, and typically moves a centre by 0.1 eV, or by 0.3 for an early metal's d and 0.7 for a metal's p."}, "notes": ["Our DFT code projects the states on free atoms' orbitals, made orthogonal by Löwdin's method, and our own script averages over energy, so counts and shares are approximate.", "A shell's centre is the mean energy of the middle 80% of its filled states, over all its element's atoms, and its marks are the means around their 10% and 90% points. Its count includes its share of the bonds, so a formally empty shell has one too.", "Energies are from the Fermi level, and states are counted down to −12 eV, or −17 for Sn 5s and Sn 5p. A shell may have gaps between its marks, so its centre is a mean and needn't be a level. Weight in a distant band can pull a mark far out, and the centre too.", "Densities of states are of both spins, and are converged to about 5%, except beside narrow peaks and in dips. Those at the Fermi level are averaged over about 0.1 eV, so beside a steep edge they take in its tail.", "The empty d shell of Ca is projected on for the shares, and not for the counts.", "The d shell of Ca is wide enough to take in part of the neighbours' states, so its weight at the Fermi level can be too high.", "These states are calculated without spin–orbit coupling, which would split Sn 5p."], "caution": "Some of these results are doubtful; see the notes after them.", "structure": {"cell": {"a": 5.163, "b": 7.589, "c": 15.659}, "sites": [["Ca", "4g", 0, 0.2456, 0], ["Ca", "8l", 0, 0.2512, 0.3328], ["Ag", "2b", 0, 0.5, 0.5], ["Ag", "4i", 0, 0, 0.1662], ["Ag", "4j", 0.5, 0, 0.3332], ["Sn", "2c", 0.5, 0.5, 0]], "relaxed_in": "r²SCAN", "starting_structure": "a calculated one from the Alexandria database"}, "values": {"filled_shells": {"Ag 4d": {"electrons_per_atom": 9.9, "centre_eV": -4.92, "lower_mark_eV": -5.2, "upper_mark_eV": -4.6}, "Sn 5s": {"electrons_per_atom": 1.7, "centre_eV": -7.07, "lower_mark_eV": -7.6, "upper_mark_eV": -3.5}, "Sn 5p": {"electrons_per_atom": 4.2, "centre_eV": -1.58, "lower_mark_eV": -3.7, "upper_mark_eV": -0.4}}, "states_at_the_fermi_level_per_eV_per_atom": 0.54, "mean_states_per_eV_per_atom_in_ranges_from_the_fermi_level": {"−1.5 to 0 eV": 0.42, "−0.3 to 0 eV": 0.55, "0 to 0.3 eV": 0.52, "0 to 1.5 eV": 0.51}, "shares_at_the_fermi_level_percent": {"Ca 3d": 48, "Sn 5p": 8, "Ag 4d": 2, "the rest": 42}, "states_at_the_fermi_level_per_eV_per_atom_of_its_element": {"Ca 3d": 0.51, "Ag 4d": 0.028, "Sn 5s": 0.016, "Sn 5p": 0.49}}, "ground_state": {"method": "r²SCAN", "program": "our DFT code", "energy_above_hull_meV_per_atom": 44, "magnetic_order": "none"}, "notes_on_the_results": {"notes": ["Within 1.5 eV of the Fermi level the density of states, per eV and atom and averaged over about 0.1 eV, is highest (0.59) at +0.40 eV. Within 1.5 eV of the Fermi level it is lowest (0.28) at −1.45 eV.", "The rest of the states lies in shells that aren't named, such as most elements' outer s, or in no orbital, as between the atoms. At the Fermi level it is so large that the named shells are a poor description. Most metals' empty p shells aren't projected on, so their neighbours' counts and shares take in part of that weight.", "The remaining notes are on the crystal's structure and ground state.", "The crystal's relaxation began in space group C2/m with 12 atoms in the primitive cell, and ended within 0.03 Å of the higher symmetry of space group Immm."]}, "run_times": {"this_property": ["Our DFT code, r²SCAN single point with density of states, 2 runs (12 atoms, 175 k-points, 1,400-point k-mesh for the density of states): 59 to 67 s each on 16 vCPUs (AMD EPYC).", "Of these, the runs added for the analysis of the shells (methods run: r²SCAN) used 18 vCPU-minutes.", "Of these, the runs added for the analysis of the Fermi level (methods run: r²SCAN) used 16 vCPU-minutes.", "A calculation may also rest on runs that weren't added for it."]}}